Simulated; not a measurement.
{"formula": "Sr2RhPdGa4", "space_group": "Amm2", "property": "surface energy and work function", "of": {"face": "(0 1 0)", "termination": "Sr2RhPdGa4, with Sr2RhPdGa4 at 2.10 Å beneath it as cut"}, "method": {"name": "r²SCAN on a slab", "program": "dft"}, "notes": ["The cut breaks 19.5 Sr–Ga (3.35 to 3.58 Å), 4.9 Ga–Ga (2.84 Å), 4.9 Pd–Ga (2.60 Å), 4.9 Rh–Ga (2.56 Å), 2.4 Sr–Pd (3.30 Å) and 2.4 Sr–Rh (3.32 Å) bonds per nm², for the two new faces together.", "The slab is bare and stoichiometric. A learned potential (PET-OMat) chose its cut and starting positions, from which r²SCAN relaxed it."], "caution": "Some of these results are doubtful; see the notes after them.", "structure": {"cell": {"a": 7.337, "b": 4.198, "c": 11.173}, "sites": [["Sr", "2a", 0, 0, 0], ["Sr", "2b", 0.5, 0, 0.1048], ["Rh", "2a", 0, 0, 0.2693], ["Pd", "2b", 0.5, 0, 0.8327], ["Ga", "4c", 0.1872, 0, 0.7256], ["Ga", "4c", 0.3039, 0, 0.3793]], "relaxed_in": "r²SCAN", "starting_structure": "a calculated one from the Open Quantum Materials Database", "slab": {"atoms": 40, "thickness_A": 10.5, "surface_cell": {"a": 7.34, "b": 11.17, "gamma": 90.0}}}, "values": {"surface_energy_J_per_m2": null, "work_function_eV": null}, "ground_state": {"method": "r²SCAN", "program": "dft", "energy_above_hull_meV_per_atom": 50, "magnetic_order": "none"}, "notes_on_the_results": {"notes": ["More than 3.5 Å below the face, neighbouring atoms move 0.5 Å against each other as the slab relaxes, so it may no longer be a piece of this crystal. So its figures are unreliable, and none is given as a value."], "on_the_method": {"known_error": "None applies, since it gives no value."}}, "run_times": {"this_property": ["The learned potential PET-OMat, first guess at the structure, which DFT may not use (8 atoms): 8 s on 4 vCPUs (AMD EPYC).", "The learned potential PET-OMat, screening and relaxations of candidate slabs, 3 runs (at most 112 atoms): from 30 s (1 face) to 3.6 min (13 faces) on 16 vCPUs (AMD EPYC), summing to 5.0 min.", "r²SCAN relaxation in a fixed cell, 4 runs (cell with vacuum): from 20 s (16 atoms, 81 k-points, 5 steps) to 1.8 min (40 atoms, 20 k-points, 8 steps) on 16 vCPUs, summing to 4.1 min.", "r²SCAN single point, 8 runs: from 20 s (8 atoms, 1,521 k-points) to 1.8 min (40 atoms, 40 k-points, cell with vacuum) on 16 vCPUs, summing to 6.8 min.", "Together these used 4.3 vCPU-hours.", "These runs were for 4 cuts of its faces together."]}}